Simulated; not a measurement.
{"formula": "Zn3Mn9O16", "space_group": "P-4m2", "property": "infrared spectrum", "method": {"name": "r²SCAN+U (U = 1.7 eV on Mn), from the harmonic vibrations at Γ and the Born charges, with those charges from Berry phases, and with the electronic permittivity in HSE06", "program": "dft", "known_error": "In our tests of r²SCAN on 200 measured infrared and Raman lines of 41 crystals, half of the frequencies were within 1.6% and nine in ten within 7%, soft ones worst, but no intensity was compared with a measurement; none of those tests was on a magnet."}, "notes": ["In our tests HSE06's electronic permittivity was 5% below the measured one in MnO, and 7 to 25% below PBEsol+U's in four oxides.", "By symmetry, the optical modes are 13A1 + 6B1, seen in Raman spectra alone; 14B2 + 21E, seen in both Raman and infrared spectra; and 6A2, seen in neither.", "Only a few kinds of bond are examined in naming a mode's motion, so it may also stretch others.", "The magnetic order has less symmetry than the atoms, and the modes are averaged over its domains, so any splitting that it causes is left out.", "The lines are at their harmonic, transverse frequencies. Stability away from Γ wasn't calculated. Intensities are areas, averaged over directions and for a mole of the formula as it's written. A relative one has the largest as 100, and is null where symmetry forbids the line. Brackets give the direction of the field that is absorbed. Only the main shares of the kinetic energy are given.", "The remaining notes are on the crystal's structure and ground state.", "In our tests on oxides, the gap in r²SCAN with a U missed measured ones by 0.5 eV on average, and was about as often too wide as too narrow.", "r²SCAN+U can choose the wrong magnetic order, or give one to a crystal that really has none."], "caution": "The crystal's structure or ground state is in some doubt; see the notes after the results.", "values": {"infrared_active_lines": 35, "strongest_line_cm-1": 500, "its_intensity_km_per_mol": 10153, "total_intensity_km_per_mol": 18330, "highest_polar_longitudinal_frequency_cm-1": 721, "lines": [{"frequency_cm-1": 94, "symmetry": "E (⊥ c)", "relative_intensity": 0, "raman_active": true, "kinetic_energy": "Mn 49%, Zn 33%, O 18%"}, {"frequency_cm-1": 110, "symmetry": "E (⊥ c)", "relative_intensity": 0, "raman_active": true, "kinetic_energy": "Mn 70%, O 26%"}, {"frequency_cm-1": 128, "symmetry": "E (⊥ c)", "relative_intensity": 0, "raman_active": true, "kinetic_energy": "Mn 73%, O 18%"}, {"frequency_cm-1": 162, "symmetry": "E (⊥ c)", "relative_intensity": 0, "raman_active": true, "kinetic_energy": "Zn 69%, Mn 25%"}, {"frequency_cm-1": 163, "symmetry": "E (⊥ c)", "relative_intensity": 1, "raman_active": true, "kinetic_energy": "Mn 64%, Zn 27%"}, {"frequency_cm-1": 165, "symmetry": "A1", "relative_intensity": null, "raman_active": true, "kinetic_energy": "Zn 84%"}, {"frequency_cm-1": 167, "symmetry": "B2 (∥ c)", "relative_intensity": 0, "raman_active": true, "kinetic_energy": "Zn 85%"}, {"frequency_cm-1": 170, "symmetry": "E (⊥ c)", "relative_intensity": 0, "raman_active": true, "kinetic_energy": "Zn 70%, Mn 21%"}, {"frequency_cm-1": 174, "symmetry": "B2 (∥ c)", "relative_intensity": 0, "raman_active": true, "kinetic_energy": "Zn 66%, Mn 28%"}, {"frequency_cm-1": 178, "symmetry": "A1", "relative_intensity": null, "raman_active": true, "kinetic_energy": "Mn 83%"}, {"frequency_cm-1": 187, "symmetry": "B2 (∥ c)", "relative_intensity": 0, "raman_active": true, "kinetic_energy": "Mn 91%"}, {"frequency_cm-1": 193, "symmetry": "B2 (∥ c)", "relative_intensity": 0, "raman_active": true, "kinetic_energy": "Mn 86%"}, {"frequency_cm-1": 194, "symmetry": "E (⊥ c)", "relative_intensity": 0, "raman_active": true, "kinetic_energy": "Mn 90%"}, {"frequency_cm-1": 211, "symmetry": "A1", "relative_intensity": null, "raman_active": true, "kinetic_energy": "Mn 96%"}, {"frequency_cm-1": 221, "symmetry": "A2", "relative_intensity": null, "raman_active": false, "kinetic_energy": "Mn 81%, O 19%"}, {"frequency_cm-1": 238, "symmetry": "E (⊥ c)", "relative_intensity": 0, "raman_active": true, "kinetic_energy": "Mn 38%, O 35%, Zn 27%"}, {"frequency_cm-1": 252, "symmetry": "B1", "relative_intensity": null, "raman_active": true, "kinetic_energy": "Mn 86%"}, {"frequency_cm-1": 254, "symmetry": "E (⊥ c)", "relative_intensity": 6, "raman_active": true, "kinetic_energy": "Mn 49%, O 39%"}, {"frequency_cm-1": 255, "symmetry": "A2", "relative_intensity": null, "raman_active": false, "kinetic_energy": "Mn 87%"}, {"frequency_cm-1": 278, "symmetry": "B1", "relative_intensity": null, "raman_active": true, "kinetic_energy": "Mn 90%"}, {"frequency_cm-1": 289, "symmetry": "B2 (∥ c)", "relative_intensity": 31, "raman_active": true, "kinetic_energy": "O 73%, Mn 23%"}, {"frequency_cm-1": 296, "symmetry": "E (⊥ c)", "relative_intensity": 0, "raman_active": true, "kinetic_energy": "O 95%"}, {"frequency_cm-1": 303, "symmetry": "E (⊥ c)", "relative_intensity": 0, "raman_active": true, "kinetic_energy": "O 95%"}, {"frequency_cm-1": 318, "symmetry": "A1", "relative_intensity": null, "raman_active": true, "kinetic_energy": "O 100%"}, {"frequency_cm-1": 338, "symmetry": "A1", "relative_intensity": null, "raman_active": true, "kinetic_energy": "O 97%"}, {"frequency_cm-1": 344, "symmetry": "B2 (∥ c)", "relative_intensity": 0, "raman_active": true, "kinetic_energy": "O 96%", "motion": "stretches Mn–O"}, {"frequency_cm-1": 363, "symmetry": "B2 (∥ c)", "relative_intensity": 0, "raman_active": true, "kinetic_energy": "O 81%"}, {"frequency_cm-1": 366, "symmetry": "A2", "relative_intensity": null, "raman_active": false, "kinetic_energy": "O 100%", "motion": "stretches Mn–O"}, {"frequency_cm-1": 366, "symmetry": "E (⊥ c)", "relative_intensity": 2, "raman_active": true, "kinetic_energy": "O 71%, Mn 20%"}, {"frequency_cm-1": 370, "symmetry": "B2 (∥ c)", "relative_intensity": 0, "raman_active": true, "kinetic_energy": "Mn 66%, O 33%"}, {"frequency_cm-1": 371, "symmetry": "A1", "relative_intensity": null, "raman_active": true, "kinetic_energy": "Mn 70%, O 30%"}, {"frequency_cm-1": 371, "symmetry": "B1", "relative_intensity": null, "raman_active": true, "kinetic_energy": "O 99%", "motion": "stretches Mn–O"}, {"frequency_cm-1": 374, "symmetry": "E (⊥ c)", "relative_intensity": 0, "raman_active": true, "kinetic_energy": "O 76%, Mn 20%"}, {"frequency_cm-1": 380, "symmetry": "A2", "relative_intensity": null, "raman_active": false, "kinetic_energy": "O 100%", "motion": "stretches Mn–O"}, {"frequency_cm-1": 387, "symmetry": "B2 (∥ c)", "relative_intensity": 5, "raman_active": true, "kinetic_energy": "Mn 72%, O 21%"}, {"frequency_cm-1": 388, "symmetry": "A1", "relative_intensity": null, "raman_active": true, "kinetic_energy": "Mn 50%, O 49%"}, {"frequency_cm-1": 389, "symmetry": "B1", "relative_intensity": null, "raman_active": true, "kinetic_energy": "O 100%", "motion": "stretches Mn–O"}, {"frequency_cm-1": 459, "symmetry": "A1", "relative_intensity": null, "raman_active": true, "kinetic_energy": "O 60%, Mn 40%"}, {"frequency_cm-1": 469, "symmetry": "B2 (∥ c)", "relative_intensity": 0, "raman_active": true, "kinetic_energy": "O 65%, Mn 33%"}, {"frequency_cm-1": 471, "symmetry": "A1", "relative_intensity": null, "raman_active": true, "kinetic_energy": "O 67%, Mn 29%", "motion": "stretches Mn–O"}, {"frequency_cm-1": 475, "symmetry": "E (⊥ c)", "relative_intensity": 0, "raman_active": true, "kinetic_energy": "O 96%", "motion": "stretches Zn–O and Mn–O"}, {"frequency_cm-1": 476, "symmetry": "A2", "relative_intensity": null, "raman_active": false, "kinetic_energy": "O 82%, Mn 18%", "motion": "stretches Mn–O"}, {"frequency_cm-1": 482, "symmetry": "E (⊥ c)", "relative_intensity": 2, "raman_active": true, "kinetic_energy": "O 94%", "motion": "stretches Mn–O"}, {"frequency_cm-1": 500, "symmetry": "E (⊥ c)", "relative_intensity": 100, "raman_active": true, "kinetic_energy": "O 68%, Mn 32%", "motion": "stretches Mn–O"}, {"frequency_cm-1": 502, "symmetry": "B1", "relative_intensity": null, "raman_active": true, "kinetic_energy": "O 87%", "motion": "stretches Mn–O"}, {"frequency_cm-1": 503, "symmetry": "E (⊥ c)", "relative_intensity": 0, "raman_active": true, "kinetic_energy": "O 69%, Mn 31%", "motion": "stretches Mn–O"}, {"frequency_cm-1": 504, "symmetry": "A2", "relative_intensity": null, "raman_active": false, "kinetic_energy": "O 87%", "motion": "stretches Mn–O"}, {"frequency_cm-1": 526, "symmetry": "B1", "relative_intensity": null, "raman_active": true, "kinetic_energy": "O 90%", "motion": "stretches Mn–O"}, {"frequency_cm-1": 563, "symmetry": "E (⊥ c)", "relative_intensity": 0, "raman_active": true, "kinetic_energy": "O 97%", "motion": "stretches Mn–O"}, {"frequency_cm-1": 577, "symmetry": "E (⊥ c)", "relative_intensity": 0, "raman_active": true, "kinetic_energy": "O 100%", "motion": "stretches Mn–O"}, {"frequency_cm-1": 597, "symmetry": "B2 (∥ c)", "relative_intensity": 2, "raman_active": true, "kinetic_energy": "O 80%, Mn 19%", "motion": "stretches Mn–O"}, {"frequency_cm-1": 610, "symmetry": "E (⊥ c)", "relative_intensity": 27, "raman_active": true, "kinetic_energy": "O 71%, Mn 28%", "motion": "stretches Mn–O"}, {"frequency_cm-1": 614, "symmetry": "E (⊥ c)", "relative_intensity": 0, "raman_active": true, "kinetic_energy": "O 74%, Mn 26%", "motion": "stretches Mn–O"}, {"frequency_cm-1": 619, "symmetry": "A1", "relative_intensity": null, "raman_active": true, "kinetic_energy": "O 92%", "motion": "stretches Mn–O and Zn–O"}, {"frequency_cm-1": 621, "symmetry": "B2 (∥ c)", "relative_intensity": 0, "raman_active": true, "kinetic_energy": "O 97%", "motion": "stretches Mn–O and Zn–O"}, {"frequency_cm-1": 631, "symmetry": "B2 (∥ c)", "relative_intensity": 0, "raman_active": true, "kinetic_energy": "O 91%", "motion": "stretches Mn–O"}, {"frequency_cm-1": 646, "symmetry": "A1", "relative_intensity": null, "raman_active": true, "kinetic_energy": "O 92%", "motion": "stretches Mn–O"}, {"frequency_cm-1": 653, "symmetry": "B2 (∥ c)", "relative_intensity": 0, "raman_active": true, "kinetic_energy": "O 93%", "motion": "stretches Mn–O and Zn–O"}, {"frequency_cm-1": 654, "symmetry": "A1", "relative_intensity": null, "raman_active": true, "kinetic_energy": "O 91%", "motion": "stretches Mn–O and Zn–O"}, {"frequency_cm-1": 665, "symmetry": "A1", "relative_intensity": null, "raman_active": true, "kinetic_energy": "O 99%", "motion": "stretches Mn–O and Zn–O"}]}, "structure": {"cell": {"a": 5.735, "c": 9.323}, "sites": [["Zn", "1a", 0, 0, 0], ["Zn", "2g", 0, 0.5, 0.2489], ["Mn", "1c", 0.5, 0.5, 0.5], ["Mn", "4j", 0.2489, 0, 0.3721], ["Mn", "4k", 0.2496, 0.5, 0.8763], ["O", "4j", 0.2271, 0, 0.6207], ["O", "4j", 0.2738, 0, 0.1278], ["O", "4k", 0.2222, 0.5, 0.635], ["O", "4k", 0.2742, 0.5, 0.1204]], "relaxed_in": "r²SCAN+U (U = 1.7 eV on Mn)", "starting_structure": "a calculated one from the Materials Project"}, "ground_state": {"method": "r²SCAN+U", "program": "dft", "energy_above_hull_meV_per_atom": 0, "magnetic_order": "ferrimagnetic", "kind_of_order_is_decided_in_this_method": false}, "notes_on_the_results": {"notes": ["The Born charges, as means over directions and each element's atoms, are 2.37 for Zn, 2.91 for Mn and −2.08 for O. A line's dipole needn't follow from the mean Born charges, since their principal values run from 2.14 to 4.55 for Mn and from −2.57 to −1.64 for O.", "The remaining notes are on the crystal's structure and ground state.", "The magnetic order is undecided, since most of the net moment is that of Mn spins, alone or in chains or layers, on which the other spins' couplings largely cancel, and no order was obtained that differs only in that these alternate.", "In its magnetic order, a distortion strains the crystal by up to 0.4% and shifts atoms by up to 0.01 Å, which is averaged out in the structure that is given."]}, "run_times": {"this_property": ["r²SCAN+U finite-difference Γ-point phonons with their ground state (28 atoms, 72 k-points, spin-polarised): 42 min on 16 vCPUs (Intel Xeon).", "r²SCAN+U single point with Berry-phase polarisation, 87 runs (28 atoms, 196 k-points, spin-polarised): 62 s to 4.2 min each on 16 vCPUs, summing to 3.6 h.", "HSE06 single point (28 atoms, 30 k-points, spin-polarised): 13 min on 16 vCPUs (Intel Xeon).", "HSE06 DFPT permittivity and Born charges with their ground state (28 atoms, 30 k-points, further k-points of its own for the field's response, spin-polarised): 21 min on 32 vCPUs (Intel Xeon).", "Together these used 84 vCPU-hours."]}}